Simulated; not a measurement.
{"formula": "ScV4Ru5", "space_group": "P4/mmm", "property": "Mössbauer parameters", "of": {"nucleus": "99Ru"}, "method": {"name": "r²SCAN", "program": "dft", "known_error": "In our tests its isomer shifts missed 11 measured ones by 0.06 mm/s on average, of a range of 1.9."}, "notes": ["The parameters are for atoms at rest. Velocities are for the γ ray of 89.4 keV. The coupling is eQVzz, for the excited level's tabulated quadrupole moment Q of +231 mb (Stone, IAEA, INDC(NDS)-0833, 2021). A site's number counts its element's sites in the structure's order.", "The hyperfine field rests on the calculated magnetic order, leaves out its orbital and dipolar parts, which can be as large, and isn't given as a value. In our tests on two oxides, with parallel spins, it was 0.9 and 2.9 times the measured one.", "The isomer shift is against Ru metal, from the density at the nucleus by a straight line that is fitted to the measured shifts of 11 sites. Four of those are complex ions, which we calculated in salts of our own choice. We haven't compared this nucleus's calculated couplings with measured ones.", "The gradients are those of the magnetic state, whose order, uneven filling of the orbitals or slight distortion can give a site a gradient or an asymmetry that the structure's symmetry forbids.", "The remaining notes are on the crystal's structure and ground state.", "r²SCAN can give a metal moments that are too large, or that the real one lacks, and can choose the wrong order."], "caution": "The crystal's structure or ground state is in some doubt; see the notes after the results.", "values": {"sites": {"Ru1": {"isomer_shift_mm_per_s": 0.05, "quadrupole_coupling_mm_per_s": -0.23, "Vzz_1e21_V_per_m2": -3.03, "asymmetry": 0, "Vzz_axis": "along c", "contact_hyperfine_field_T": null}, "Ru2": {"isomer_shift_mm_per_s": 0.05, "quadrupole_coupling_mm_per_s": 0.38, "Vzz_1e21_V_per_m2": 4.84, "asymmetry": 0, "Vzz_axis": "along c", "contact_hyperfine_field_T": null}, "Ru3": {"isomer_shift_mm_per_s": 0.05, "quadrupole_coupling_mm_per_s": -0.18, "Vzz_1e21_V_per_m2": -2.37, "asymmetry": 0, "Vzz_axis": "along c", "contact_hyperfine_field_T": null}}, "mean_isomer_shift_mm_per_s": 0.05}, "structure": {"cell": {"a": 3.021, "c": 15.287}, "sites": [["Sc", "1a", 0, 0, 0], ["V", "2g", 0, 0, 0.2058], ["V", "2g", 0, 0, 0.4022], ["Ru", "1d", 0.5, 0.5, 0.5], ["Ru", "2h", 0.5, 0.5, 0.1148], ["Ru", "2h", 0.5, 0.5, 0.3082]], "relaxed_in": "r²SCAN", "starting_structure": "a calculated one from the Alexandria database"}, "ground_state": {"method": "r²SCAN", "program": "dft", "energy_above_hull_meV_per_atom": 21, "magnetic_order": "antiferromagnetic", "kind_of_order_is_decided_in_this_method": false}, "notes_on_the_results": {"notes": ["At Ru1 the calculation gives a contact hyperfine field of size 4.9 T.", "At Ru2 the calculation gives a contact hyperfine field of size 1.8 T.", "At Ru3 the calculation gives a contact hyperfine field of size 3.7 T.", "By Löwdin's projections, Ru1's d orbitals hold 7.36 electrons, and dxy + dx²−y² − (dxz + dyz)/2 − dz² is −0.03, with z along the axis of Vzz; Ru2's d orbitals hold 7.42 electrons, and dxy + dx²−y² − (dxz + dyz)/2 − dz² is −0.02, with z along the axis of Vzz; Ru3's d orbitals hold 7.36 electrons, and dxy + dx²−y² − (dxz + dyz)/2 − dz² is −0.02, with z along the axis of Vzz. These counts move charge from anions to cations, so they compare only between sites with like neighbours, and to about 0.03 electron. A positive imbalance makes Vzz more positive, but uneven p orbitals, which aren't counted, often outweigh it.", "The remaining notes are on the crystal's structure and ground state.", "The magnetic order is undecided, since the lowest states are too close to rank with confidence."]}, "run_times": {"this_property": ["r²SCAN single point with electric field gradients, 2 runs (20 atoms, spin-polarised): 1.8 min (324 k-points) and 2.4 min (900 k-points) on 16 vCPUs (AMD EPYC).", "r²SCAN single point (20 atoms, 338 k-points, spin-polarised): 3.0 min on 16 vCPUs (AMD EPYC).", "Together these used 1.9 vCPU-hours."]}}